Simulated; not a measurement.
{"material": "amorphous Hf₃₁Y₂₆Al₂₄La₁₉ oxide", "family": "amorphous high-κ oxides", "design": {"base": "Hf", "second": "La", "second_percent": 19, "third": "Al", "third_percent": 24, "fourth": "Y", "fourth_percent": 26, "nitrogen": 0}, "nominal_atomic_percent": {"Al": 9.04, "Hf": 11.68, "La": 7.16, "O": 62.34, "Y": 9.79}, "method": "One cell of this glass, which learned potentials quenched from the melt and DFT then relaxed. One cell's values scatter about the glass's. Springs kept the hot anions from pairing. So fast a quench leaves more disorder than a real glass has, and the composition may really crystallise or unmix. VASP then calculated the cells in r²SCAN+rVV10 at one k-point, without spin. A cell counts as relaxed if no force is over 0.15 eV/Å. A learned potential proposes how the ions follow a strain or a field, and directions in which it slides are pinned. That can leave one cell's modulus a fifth too high. The moduli are Voigt's averages, an upper bound. Neighbours are counted within 1.32 times the cation's usual distance to its three nearest anions, and their means are over the cations. The mean bond length averages each kind of bond's median. The formation energy is from the elements' crystals and molecules, whose runs had their own cutoff and k-meshes, with no correction. The electrons' responses are plain r²SCAN's. The spectrum is of independent electrons on a finer mesh, with the empty bands raised by HSE06's shift. Tauc's line is fitted where α is 30,000 to 200,000 per cm, and no gap is given where it ends well below the cells' lowest transitions. The index is at 633 nm, from ε∞ in a finite field, with that spectrum's dispersion.", "check_against_measurements": {"summary": "Against measurements on dense films and bulk glasses of oxides and oxynitrides, this method's mean error, and its root-mean-square error in a change, were: density 1% low and 5% (45 cases); Young's modulus 18% low and 21% (29 cases); index 1% high and 3% (34 cases); dielectric constant κ 3% low and 37% (76 cases); Tauc gap 13% low and 23% (31 cases, and 1 with no value). Over amorphous materials of all sorts, they were 1% high and 2% for 50 bond lengths, and 1% high and 13% for 53 coordination numbers. No formation energy or thermal conductivity was compared.", "properties": {"density": {"bar": "met", "least_change_taken_as_resolved": "12%"}, "Young's modulus": {"bar": "missed, with an error in a change of 21% (23% among films), against a bar of 11% and 64% for predicting no change", "least_change_taken_as_resolved": "26%"}, "refractive index": {"bar": "missed, with an error in a change of 4.1% among films, against a bar of 3.5% and 19% for predicting no change", "least_change_taken_as_resolved": "7%"}, "dielectric constant κ": {"bar": "missed, with an error in a change of 37% (45% among films), against a bar of 15% and 90% for predicting no change", "least_change_taken_as_resolved": "57%"}, "Tauc gap": {"bar": "missed, with an error in a change of 23%, against a bar of 9% and 39% for predicting no change", "least_change_taken_as_resolved": "26%"}, "mean bond length": {"bar": "missed, with an error in a change of 2.7% among films, against a bar of 2% and 22% for predicting no change", "least_change_taken_as_resolved": "4%"}, "mean coordination number": {"bar": "missed, with an error in a change of 13% (15% among films), against a bar of 10% and 69% for predicting no change", "least_change_taken_as_resolved": "17%"}}}, "atoms_in_the_cell": {"Al": 9, "Hf": 11, "La": 7, "O": 61, "Y": 10}, "density_g_per_cm3": 6.24, "youngs_modulus_gpa": 116.089, "mean_coordination": 6.0, "mean_bond_length_angstrom": 2.194, "formation_energy_ev_per_atom": -3.673, "bulk_modulus_gpa": 94.717, "shear_modulus_gpa": 44.797, "failures": [], "structure_from_the_learned_potential": {"cubic_cell_side_angstrom": 11.06, "positions_angstrom": {"Al": [[4.227, 6.835, 4.899], [8.774, 2.969, 8.774], [4.142, 7.04, 1.922], [3.25, 3.631, 9.683], [5.034, 1.523, 5.53], [0.407, 9.786, 1.009], [10.46, 2.447, 5.559], [6.092, 1.016, 1.478], [10.432, 9.145, 6.071]], "Hf": [[10.256, 5.932, 7.804], [2.254, 8.239, 7.467], [5.873, 1.37, 9.104], [10.85, 1.563, 2.871], [7.197, 6.277, 3.026], [4.902, 6.401, 8.357], [10.27, 5.182, 4.649], [9.341, 5.206, 10.824], [5.266, 9.964, 7.562], [4.759, 4.044, 3.538], [7.846, 2.402, 3.425]], "La": [[3.312, 9.583, 10.8], [8.243, 0.345, 6.467], [10.306, 8.979, 9.359], [0.494, 1.168, 8.674], [7.519, 7.579, 6.303], [5.475, 9.69, 3.586], [2.461, 3.961, 6.559]], "O": [[6.797, 4.381, 3.9], [10.04, 4.32, 8.996], [6.35, 9.83, 5.785], [4.894, 8.214, 0.858], [9.516, 1.254, 4.503], [8.96, 3.632, 4.689], [4.9, 1.032, 7.178], [7.107, 2.693, 8.073], [7.14, 8.222, 2.348], [3.592, 6.891, 6.525], [10.355, 10.568, 7.112], [8.817, 5.516, 6.475], [3.373, 7.76, 9.128], [0.861, 6.963, 8.419], [5.961, 7.083, 4.535], [4.672, 0.053, 1.669], [4.832, 2.921, 10.018], [3.989, 0.524, 4.502], [2.699, 4.465, 0.032], [0.604, 5.914, 3.464], [8.878, 6.554, 3.981], [4.535, 3.205, 5.408], [7.328, 0.31, 2.588], [5.236, 5.631, 2.097], [0.087, 5.276, 0.491], [10.786, 8.528, 2.153], [2.493, 6.702, 1.533], [10.248, 10.953, 1.926], [7.835, 5.864, 1.076], [3.755, 7.945, 3.526], [0.371, 5.145, 6.324], [9.16, 2.396, 1.92], [7.019, 10.878, 8.317], [6.125, 5.641, 6.992], [3.585, 9.545, 6.523], [8.022, 3.735, 10.366], [6.741, 1.099, 10.933], [0.993, 8.456, 10.842], [3.404, 3.111, 2.555], [4.597, 10.791, 9.365], [1.0, 1.899, 6.323], [6.741, 1.782, 5.087], [9.07, 9.342, 4.989], [3.494, 5.367, 4.293], [5.836, 6.061, 10.091], [9.158, 6.764, 9.612], [1.591, 9.955, 8.216], [11.041, 10.821, 10.614], [9.786, 7.891, 7.144], [1.039, 8.787, 5.545], [9.403, 1.501, 9.449], [3.444, 4.981, 8.519], [6.024, 8.174, 8.153], [6.13, 2.692, 2.125], [2.038, 10.078, 1.654], [8.5, 9.424, 0.014], [2.226, 2.688, 8.647], [0.262, 3.326, 4.127], [9.457, 2.548, 7.029], [1.133, 2.199, 1.594], [1.199, 0.462, 3.874]], "Y": [[8.962, 9.403, 2.821], [6.974, 7.855, 0.035], [1.59, 4.367, 1.989], [1.781, 6.402, 10.449], [8.926, 0.602, 0.247], [6.115, 4.245, 0.214], [7.241, 3.937, 6.225], [1.416, 7.86, 3.202], [2.837, 0.977, 2.502], [2.021, 11.009, 5.768]]}}, "structure_relaxed_by_dft": {"cubic_cell_side_angstrom": 11.031, "positions_angstrom": {"Al": [[4.197, 6.814, 4.88], [8.755, 2.96, 8.744], [4.118, 7.03, 1.894], [3.256, 3.624, 9.671], [5.03, 1.529, 5.524], [0.39, 9.75, 1.023], [10.45, 2.459, 5.54], [6.074, 1.001, 1.475], [10.403, 9.124, 6.046]], "Hf": [[10.217, 5.924, 7.795], [2.249, 8.206, 7.431], [5.864, 1.359, 9.085], [10.83, 1.56, 2.865], [7.162, 6.265, 3.007], [4.895, 6.39, 8.345], [10.238, 5.191, 4.64], [9.314, 5.169, 10.804], [5.259, 9.933, 7.535], [4.746, 4.032, 3.527], [7.827, 2.403, 3.413]], "La": [[3.26, 9.573, 10.746], [8.243, 0.372, 6.47], [10.265, 8.953, 9.347], [0.519, 1.165, 8.659], [7.501, 7.562, 6.266], [5.435, 9.676, 3.596], [2.466, 3.979, 6.54]], "O": [[6.786, 4.365, 3.87], [10.016, 4.299, 8.975], [6.351, 9.827, 5.773], [4.844, 8.179, 0.794], [9.495, 1.269, 4.489], [8.94, 3.642, 4.656], [4.876, 1.021, 7.165], [7.091, 2.671, 8.04], [7.078, 8.2, 2.324], [3.56, 6.84, 6.507], [10.381, 10.556, 7.07], [8.792, 5.518, 6.458], [3.366, 7.736, 9.099], [0.853, 6.952, 8.395], [5.93, 7.06, 4.526], [4.651, 0.04, 1.654], [4.827, 2.902, 9.997], [3.987, 0.533, 4.496], [2.727, 4.458, 0.054], [0.583, 5.919, 3.447], [8.826, 6.56, 3.985], [4.551, 3.215, 5.412], [7.309, 0.305, 2.588], [5.21, 5.622, 2.097], [0.091, 5.234, 0.488], [10.728, 8.493, 2.149], [2.465, 6.682, 1.529], [10.221, 10.92, 1.924], [7.815, 5.828, 1.078], [3.745, 7.923, 3.504], [0.372, 5.14, 6.313], [9.144, 2.405, 1.908], [7.011, 10.834, 8.298], [6.099, 5.625, 6.965], [3.601, 9.482, 6.456], [8.002, 3.694, 10.341], [6.736, 1.099, 10.909], [0.96, 8.423, 10.815], [3.383, 3.08, 2.577], [4.596, 10.755, 9.342], [1.014, 1.925, 6.301], [6.733, 1.778, 5.076], [9.04, 9.33, 4.974], [3.462, 5.348, 4.27], [5.828, 6.026, 10.067], [9.131, 6.737, 9.595], [1.65, 9.948, 8.192], [0.015, 10.803, 10.597], [9.75, 7.891, 7.138], [1.039, 8.738, 5.548], [9.377, 1.471, 9.385], [3.432, 4.97, 8.51], [6.022, 8.147, 8.142], [6.093, 2.676, 2.125], [2.02, 9.997, 1.696], [8.495, 9.403, 0.023], [2.239, 2.671, 8.643], [0.273, 3.332, 4.103], [9.421, 2.583, 6.989], [1.14, 2.177, 1.577], [1.195, 0.458, 3.889]], "Y": [[8.91, 9.372, 2.8], [6.943, 7.837, 0.008], [1.59, 4.366, 2.006], [1.775, 6.366, 10.424], [8.915, 0.625, 0.241], [6.094, 4.223, 0.232], [7.221, 3.931, 6.202], [1.412, 7.87, 3.187], [2.829, 0.958, 2.503], [2.027, 10.984, 5.783]]}}, "run_times": ["melt and quench on the learned potential PET-MAD-S 1.6 (with VASP's single points, to correct its pressure), 6 runs (98 to 101 atoms): 7,845 to 11,096 s each on 4 vCPUs (AMD EPYC, Intel Xeon).", "r²SCAN+rVV10 relaxation in VASP, 6 runs (98 to 101 atoms): 435 to 1,656 s each on 16 vCPUs (AMD EPYC, Intel Xeon).", "r²SCAN response to a field in VASP, 4 runs (98 to 101 atoms): 2,580 to 3,026 s each on 16 vCPUs (AMD EPYC).", "r²SCAN+rVV10 force constants in VASP, 4 runs (98 to 101 atoms): 740 to 1,768 s each on 16 vCPUs (AMD EPYC, Intel Xeon).", "r²SCAN+rVV10 elastic constants in VASP, 6 runs (98 to 101 atoms): 990 to 2,088 s each on 16 vCPUs (AMD EPYC, Intel Xeon).", "HSE06 levels in VASP, 4 runs (98 to 101 atoms): 314 to 456 s each on 16 vCPUs (AMD EPYC, Intel Xeon).", "r²SCAN optical spectrum in VASP, 4 runs (98 to 101 atoms): 1,057 to 1,265 s each on 16 vCPUs (AMD EPYC, Intel Xeon)."]}